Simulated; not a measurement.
{"formula": "Ca5Pd6Sn", "space_group": "Immm", "property": "Bader charges", "method": {"name": "r²SCAN, with Bader's analysis of the density", "program": "our DFT code", "known_error": "In our tests on over 100 crystals, our DFT code's and VASP's mean charges of an element differed by 0.01 e in the median, and by about 0.3 e at most, in perchlorates, where our DFT code's match a calculation with all the electrons."}, "notes": ["Sites are numbered by element in the order of the structure's list, and are given only where an element's atoms differ by 0.05 e or more.", "A Bader charge is not an oxidation state: in a salt it's usually smaller, and in an alloy it also counts how the atoms share the space.", "Our own script averages the atoms' charges, and gives any maximum of the density on a bond between two like atoms of a non-metal or metalloid to those atoms.", "Electrons between the atoms, as in an electride, count as an atom's unless the density has a maximum there.", "The values leave out spin–orbit coupling."], "structure": {"cell": {"a": 4.923, "b": 6.874, "c": 14.708}, "sites": [["Ca", "2a", 0, 0, 0], ["Ca", "4i", 0, 0, 0.3321], ["Ca", "4j", 0.5, 0, 0.1663], ["Pd", "4h", 0, 0.2257, 0.5], ["Pd", "8l", 0, 0.2651, 0.1562], ["Sn", "2d", 0.5, 0, 0.5]], "relaxed_in": "r²SCAN", "starting_structure": "a calculated one from the Alexandria database"}, "values": {"mean_charges_e": {"Ca": 1.33, "Pd": -1.16, "Sn": 0.32}, "charges_of_unlike_sites_e": {"Pd1": -1.02, "Pd2": -1.23}, "mean_basin_volumes_Å3": {"Ca": 13.3, "Pd": 27.0, "Sn": 20.4}}, "ground_state": {"method": "r²SCAN", "program": "our DFT code", "energy_above_hull_meV_per_atom": 85, "magnetic_order": "none"}, "run_times": {"this_property": ["Our DFT code, r²SCAN single point with Bader charges (12 atoms, 360 k-points): 12 s on 16 vCPUs (Intel Xeon)."]}}